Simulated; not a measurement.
{"formula": "BaPt2As2", "space_group": "C2/m", "property": "relaxed structure and formation energy", "method": {"name": "r²SCAN", "program": "our DFT code", "known_error": "On compounds other than oxides and halides in our tests, it missed measured formation enthalpies by 0.06 eV per atom and volumes by 1.6% on average. Its competing phases and elements may have used any of our builds. Put on one zero, their energies agreed within 0.13 meV per atom in nine of ten, but about one magnetic run in fifty ended in another state."}, "notes": ["A learned potential took the relaxation's first steps, and DFT finished it. No distortion of lower symmetry was looked for, except any that an order of spins or orbitals brings, so the crystal may be unstable against one.", "The values with spin–orbit coupling rest on a further run, with no atom moved. All the others leave it out. In our tests on six compounds, our DFT code and VASP differed by 0.01 eV per atom on average in the coupling's effect on the formation energy.", "The hull is built from a list of measured and predicted phases of these elements, in the same method. Most of those were relaxed by a learned potential and then loosely by DFT, which in a few left the potential's cell as it was.", "In our tests the cohesive energies of 22 transition metals missed by 0.4 eV per atom on average, and a compound carries its elements' errors in proportion.", "The formation energy is relative to bcc Ba, fcc Pt and black As (not its usual form)."], "caution": "Some of these results are doubtful; see the notes after them.", "values": {"formation_energy_eV_per_atom": -0.856, "energy_above_hull_meV_per_atom": 59, "cohesive_energy_eV_per_atom": 4.68, "band_gap_eV": 0.0, "states_at_fermi_level_per_eV_per_atom": 0.06, "unenhanced_sommerfeld_coefficient_mJ_per_K2_per_mol_of_atoms": 0.14, "density_g_per_cm3": 9.29, "volume_Å3_per_atom": 24.21, "magnetic_order": "none", "formation_energy_with_spin_orbit_eV_per_atom": -0.826, "band_gap_with_spin_orbit_eV": 0.0, "states_at_fermi_level_with_spin_orbit_per_eV_per_atom": 0.06, "dimensions_of_bonding": 3, "is_polar": false, "nearest_neighbours_Å": {"Pt–As": 2.5, "Ba–As": 3.42}, "neighbours": {"Ba": "6 As (2 at 3.42 and 4 at 3.51 Å) and 4 Pt (2 at 3.44 and 2 at 3.54 Å)", "Pt": "4 As (1 at 2.50, 1 at 2.51 and 2 at 2.56 Å) and 2 Pt at 2.85 Å [PtAs₄, with angles of 78, 111, 136 and 140°]", "As": "4 Pt (1 at 2.50, 1 at 2.51 and 2 at 2.56 Å) and 3 Ba (1 at 3.42 and 2 at 3.51 Å)"}, "lowest_mixture_of_other_formulas": [{"formula": "BaPt4As6", "space_group": "C2/c", "share_of_atoms": 0.467, "formation_energy_eV_per_atom": -0.776, "structure_is_from": "the Materials Project"}, {"formula": "BaPtAs", "space_group": "P2_13", "share_of_atoms": 0.4, "formation_energy_eV_per_atom": -1.157, "structure_is_from": "the Materials Project"}, {"formula": "Ba2Pt8As", "space_group": "Amm2", "share_of_atoms": 0.133, "formation_energy_eV_per_atom": -0.677, "structure_is_by_analogy": true}], "energy_above_that_mixture_meV_per_atom": 59}, "structure": {"cell": {"a": 11.379, "b": 4.737, "c": 4.71, "beta": 107.51}, "sites": [["Ba", "2a", 0, 0, 0], ["Pt", "4i", 0.2368, 0, 0.6565], ["As", "4i", 0.315, 0, 0.2145]], "relaxed_in": "r²SCAN", "before_relaxation": {"source": "a guess, made by putting other elements into another crystal's structure, and relaxing or resizing it with learned potentials", "space_group": "C2/m", "cell": {"a": 11.574, "b": 4.499, "c": 4.785, "beta": 110.89}, "sites": [["Ba", "2a", 0, 0, 0], ["Pt", "4i", 0.243, 0, 0.6704], ["As", "4i", 0.3308, 0, 0.245]]}}, "notes_on_the_results": {"notes": ["The states at the Fermi level are averaged over about 0.1 eV. Its bands overlap so little that this average may be what gives it most of them, so they and the Sommerfeld coefficient are only rough.", "Through its 6 As, Ba shares faces with 2 Pt, edges with 6 Ba and 4 Pt, and corners with 10 Pt. Through its 4 As, Pt shares a face with 1 Ba, edges with 2 Ba and 4 Pt, and corners with 5 Ba and 4 Pt (Pt–As–Pt 136 to 140°).", "Another structure of this formula, one built by analogy with a form of BaPd₂As₂, in space group I4/mmm, lies 4 meV per atom below the crystal, which counts as a tie, and its volume is about 13% smaller.", "No lower state came from starting with parallel spins.", "It has no gap, as the valence and conduction bands overlap, by at least 0.08 eV.", "With spin–orbit coupling it has no gap, as the valence and conduction bands overlap by at least 0.11 eV. Without it there is none, as they overlap by at least 0.08 eV. The two overlaps come from different k-points, so a change in them needn't all be the coupling's.", "Its bands, in r²SCAN, touch or overlap only slightly, and that functional can close a real gap."]}, "run_times": {"relaxation_and_ground_state": ["The learned potential PET-MAD, first guess at the structure, which DFT may not use (5 atoms): 15 s on 4 vCPUs (AMD EPYC).", "Our DFT code, r²SCAN single point, 5 runs (5 atoms): from 9 s (75 k-points, spin-polarised) to 34 s (768 k-points) on 4 vCPUs (AMD EPYC), summing to 94 s.", "Our DFT code, r²SCAN relaxation (5 atoms, 360 k-points, 11 steps): 24 s on 16 vCPUs (AMD EPYC).", "Our DFT code, r²SCAN single point with band energies, 2 runs (5 atoms, 400 k-points): 13 s (bands at 482 k-points) and 21 s (bands at 1,706 k-points) on 16 vCPUs (AMD EPYC).", "Our DFT code, r²SCAN single point with band energies (5 atoms, 400 k-points, bands at 19 k-points): 17 s on 4 vCPUs (AMD EPYC).", "Our DFT code, r²SCAN single point with density of states (5 atoms, 162 k-points, 1,296-point k-mesh for the density of states): 8 s on 16 vCPUs (AMD EPYC).", "Our DFT code, r²SCAN+SOC single point with density of states (5 atoms, 162 k-points, 1,296-point k-mesh for the density of states): 73 s on 16 vCPUs (AMD EPYC).", "Our DFT code, r²SCAN+SOC single point with band energies (5 atoms, 162 k-points, bands at 12 k-points): 11 s on 16 vCPUs (AMD EPYC).", "Together these used 48 vCPU-minutes."]}}